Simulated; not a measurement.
{"formula": "RhPd2Al2", "space_group": "Cmmm", "property": "plasma frequency and Fermi velocity", "method": {"name": "r²SCAN", "program": "The DFT code and BoltzTraP2 26.3.1", "known_error": "In our tests on 28 metals, its plasma frequencies missed the measured ones by 13% in the median and were mostly too high, most of all in the magnets Fe and FeSn, at 1.7 and 2.6 times the measured."}, "notes": ["BoltzTraP2 interpolated the bands from 468 irreducible k-points. The sums over the Fermi surface are at 300 K, without spin–orbit coupling. The plasma frequency is Drude's, unscreened. All electrons are taken to have one mean free path λ, which isn't calculated. Correlations that make electrons heavier are left out."], "structure": {"cell": {"a": 2.93, "b": 16.735, "c": 2.928}, "sites": [["Rh", "2a", 0, 0, 0], ["Pd", "4i", 0, 0.1795, 0], ["Al", "4j", 0, 0.4081, 0.5]], "relaxed_in": "r²SCAN", "starting_structure": "a calculated one from the Alexandria database"}, "values": {"plasma_frequency_eV": 5.35, "rms_fermi_velocity_1e5_m_per_s": 9.7, "resistivity_times_mean_free_path_1e-16_ohm_m2": 17.6, "lowest_plasma_frequency_eV": 4.86, "highest_plasma_frequency_eV": 5.73, "resistivity_times_mean_free_path_along_best_axis_1e-16_ohm_m2": 14.8, "resistivity_times_mean_free_path_along_worst_axis_1e-16_ohm_m2": 22.2}, "ground_state": {"method": "r²SCAN", "program": "dft", "energy_above_hull_meV_per_atom": 70, "magnetic_order": "none"}, "notes_on_the_results": {"notes": ["The plasma frequency is 5.73 eV along a, 5.42 along c and 4.86 along b, with a root mean square of 5.35. On their own k-mesh, these sums have 0.17 states per eV and atom at the Fermi level.", "The resistivity times λ is 14.8 × 10⁻¹⁶ Ω m² along a, 17.3 along c and 22.2 along b, with a harmonic mean of 17.6."]}, "run_times": {"this_property": ["r²SCAN single point with band energies, 3 runs (5 atoms, 630 k-points): from 10 s (bands at 320 k-points) to 14 s (bands at 192 k-points) on 4 vCPUs, summing to 35 s.", "BoltzTraP2, band interpolation and Boltzmann transport, 2 runs (5 atoms, 5 bands): 10 s (468 irreducible k-points) and 12 s (192 irreducible k-points) on 4 vCPUs (AMD EPYC).", "Together these used 3.8 vCPU-minutes."]}}